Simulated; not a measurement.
{"formula": "BaTaF7", "space_group": "P2_1/m", "property": "elastic stiffness", "method": {"name": "r²SCAN, from the stresses under strains of about 1% with the atoms relaxed, at 0 K", "program": "dft", "known_error": "In our tests of r²SCAN on semiconductors and insulators without moments, the bulk modulus was typically 6% from the measured one (167 crystals), and the shear modulus 4%, mostly too high (57)."}, "notes": ["The constants are the independent ones, in Voigt's notation, with x along a and y in the plane of a and b.", "The first three moduli are a polycrystal's, as Hill's means of Reuss's and Voigt's bounds, and they give the sound speeds and the Debye temperature. The hydrostatic bulk modulus is a single crystal's, in the limit of zero pressure. The minimum conductivity is Cahill's estimate of what vibrations alone would carry in the same solid fully disordered, at high temperature, and isn't the crystal's.", "An elastically stable crystal can still have unstable vibrations.", "The values leave out spin–orbit coupling.", "The remaining notes are on the crystal's structure and ground state.", "The gap of a halide in r²SCAN is typically 25 to 35% too narrow, by our tests."], "caution": "The crystal's structure or ground state is in some doubt; see the notes after the results.", "values": {"bulk_modulus_GPa": 45.6, "shear_modulus_GPa": 23.9, "young_modulus_GPa": 61.0, "poisson_ratio": 0.28, "elastically_stable": true, "elastic_constants_GPa": {"C11": 56.3, "C12": 34.3, "C13": 25.4, "C22": 98.3, "C23": 33.5, "C33": 85.1, "C44": 21.0, "C55": 33.2, "C66": 24.2, "C15": -2.1, "C25": -3.5, "C35": 9.6, "C46": -7.9}, "density_g_per_cm3": 5.72, "hydrostatic_bulk_modulus_GPa": 43.9, "bulk_modulus_bounds_GPa": [43.9, 47.3], "shear_modulus_bounds_GPa": [22.3, 25.4], "universal_anisotropy_index": 0.78, "bulk_over_shear_modulus": 1.91, "young_moduli_along_x_y_z_GPa": [41.5, 72.3, 65.7], "linear_compressibilities_along_x_y_z_per_TPa": [12.6, 3.46, 6.72], "longitudinal_sound_speed_km_per_s": 3.68, "transverse_sound_speed_km_per_s": 2.04, "mean_sound_speed_km_per_s": 2.27, "debye_temperature_K": 277, "minimum_lattice_thermal_conductivity_W_per_m_K": 0.72}, "structure": {"cell": {"a": 4.991, "b": 7.509, "c": 7.006, "beta": 94.13}, "sites": [["Ba", "2e", 0.0342, 0.25, 0.3112], ["Ta", "2e", 0.4571, 0.25, 0.7823], ["F", "2e", 0.1585, 0.25, 0.9423], ["F", "2e", 0.5811, 0.25, 0.5185], ["F", "2e", 0.6251, 0.25, 0.0443], ["F", "4f", 0.1986, 0.0798, 0.6463], ["F", "4f", 0.332, 0.5363, 0.2107]], "relaxed_in": "r²SCAN", "starting_structure": "a guess, made by putting other elements into another crystal's structure, and relaxing or resizing it with learned potentials"}, "ground_state": {"method": "r²SCAN", "program": "dft", "energy_above_hull_meV_per_atom": 7, "magnetic_order": "none"}, "notes_on_the_results": {"notes": ["The remaining notes are on the crystal's structure and ground state.", "The crystal lies 7 meV per atom above another structure of this formula, one from the Materials Project in space group Pa-3."]}, "run_times": {"this_property": ["r²SCAN relaxation in a fixed cell for the elastic constants, 9 runs (18 atoms, 72 k-points): from 11 s (3 steps) to 20 s (5 steps) on 16 vCPUs (AMD EPYC), summing to 2.5 min."]}}